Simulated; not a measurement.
{"formula": "Mn(N2H5)2(SO4)2", "space_group": "P-1", "property": "Bader charges", "method": {"name": "r²SCAN+U+rVV10 (U = 1.7 eV on Mn), with Bader's analysis of the density", "program": "our DFT code", "known_error": "In our tests on over 100 crystals, our DFT code's and VASP's mean charges of an element differed by 0.01 e in the median, and by about 0.3 e at most, in perchlorates, where our DFT code's match a calculation with all the electrons."}, "notes": ["Sites are numbered by element in the order of the structure's list, and are given only where an element's atoms differ by 0.05 e or more.", "A Bader charge is not an oxidation state: in a salt it's usually smaller, and in an alloy it also counts how the atoms share the space.", "Our own script averages the atoms' charges, and gives any maximum of the density on a bond between two like atoms of a non-metal or metalloid to those atoms.", "The remaining notes are on the crystal's structure and ground state.", "In our tests on oxides of divalent Mn or Ni, the gap in r²SCAN with a U was mostly too narrow, by up to 1.8 eV.", "r²SCAN+U+rVV10 can choose the wrong magnetic order, or give one to a crystal that really has none."], "values": {"mean_charges_e": {"Mn": 1.59, "N": -0.81, "H": 0.5, "S": 4.07, "O": -1.43}, "charges_of_unlike_sites_e": {"H1": 0.49, "H2": 0.45, "H3": 0.51, "H4": 0.52, "H5": 0.53}, "mean_basin_volumes_Å3": {"Mn": 10.2, "N": 11.5, "H": 2.5, "S": 3.6, "O": 15.8}}, "structure": {"cell": {"a": 5.406, "b": 5.767, "c": 7.332, "alpha": 93.44, "beta": 104.29, "gamma": 99.07}, "sites": [["Mn", "1a", 0, 0, 0], ["N", "2i", 0.0697, 0.8211, 0.2674], ["N", "2i", 0.2666, 0.6756, 0.2872], ["H", "2i", 0.0951, 0.287, 0.7215], ["H", "2i", 0.1279, 0.9349, 0.3884], ["H", "2i", 0.2206, 0.5496, 0.1739], ["H", "2i", 0.2888, 0.5969, 0.4129], ["H", "2i", 0.4387, 0.7856, 0.2888], ["S", "2i", 0.3605, 0.7431, 0.7788], ["O", "2i", 0.1639, 0.7183, 0.8909], ["O", "2i", 0.3077, 0.5275, 0.6446], ["O", "2i", 0.3393, 0.9518, 0.6721], ["O", "2i", 0.3766, 0.2353, 0.0919]], "relaxed_in": "r²SCAN+U+rVV10 (U = 1.7 eV on Mn)", "starting_structure": "a measured one from the Crystallography Open Database"}, "ground_state": {"method": "r²SCAN+U+rVV10", "program": "our DFT code", "energy_above_hull_meV_per_atom": 91, "magnetic_order": "antiferromagnetic"}, "run_times": {"this_property": ["Our DFT code, r²SCAN+U+rVV10 single point with Bader charges (50 atoms, 96 k-points, spin-polarised): 62 s on 16 vCPUs (AMD EPYC)."]}}